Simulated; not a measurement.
{"formula": "Y2MnNpO8", "space_group": "C2/m", "property": "refractive index and optical absorption", "method": {"name": "r²SCAN by independent particles, moved to HSE06's gap, without excitons, local fields, phonons or spin–orbit coupling", "program": "dft", "known_error": "We have no test on magnets, and in our tests on 54 other crystals with direct gaps over 1.2 eV, it missed the refractive index measured below the gap by 3% on average."}, "notes": ["Spin–orbit coupling, which is left out, narrows the band gap by an estimated 0.06 eV, and may move the onsets by as much.", "The onsets share the error of HSE06's gap. In our tests on 44 magnetic insulators of 3d metals, HSE06 missed the measured gap, mostly an edge of absorption, by 0.7 eV on average, and was usually too wide.", "The remaining notes are on the crystal's structure and ground state.", "r²SCAN can choose the wrong magnetic order, or give one to a crystal that really has none."], "caution": "Some of these results are doubtful; see the notes after them.", "structure": {"cell": {"a": 7.228, "b": 6.698, "c": 6.905, "beta": 95.85}, "sites": [["Y", "4i", 0.4646, 0, 0.2319], ["Mn", "2a", 0, 0, 0], ["Np", "2c", 0, 0, 0.5], ["O", "4g", 0, 0.2829, 0], ["O", "4h", 0, 0.2953, 0.5], ["O", "4i", 0.1572, 0, 0.2422], ["O", "4i", 0.2044, 0, 0.6929]], "relaxed_in": "r²SCAN", "starting_structure": "a calculated one from the Alexandria database"}, "values": {"refractive_index_at_long_wavelengths": 2.12, "electronic_permittivity": 4.51, "refractive_index_at_589_nm": 2.22, "refractive_index_at_589_nm_by_polarisation": {"at 13° from a": 2.06, "along b": 2.28, "at 19° from c": 2.3}, "birefringence_at_long_wavelengths": 0.216, "birefringence_at_589_nm": 0.237, "abbe_number": null, "onset_of_direct_absorption_at_1_per_μm_eV": 2.71, "onset_above_band_gap_eV": 0.3, "onset_of_direct_absorption_at_10_per_μm_eV": 3.48, "direct_absorption_at_589_nm_per_μm": 0, "efficiency_of_an_ideal_solar_cell_0.5_μm_thick_by_direct_absorption_percent": 7.6}, "ground_state": {"method": "r²SCAN", "program": "dft", "energy_above_hull_meV_per_atom": 165, "magnetic_order": "antiferromagnetic"}, "notes_on_the_results": {"notes": ["Every transition is moved up by 1.74 eV, which makes the least direct gap 2.41 eV, as in HSE06. That is also its band gap.", "The transition across r²SCAN's least direct gap is forbidden or nearly so: its Kane energy 2|p|²/m is under 0.01 eV. No transition at that point up to 3.0 eV higher has a mean Kane energy of 1 eV.", "Some polarisation reaches 1 per μm at 2.49 eV, and at 3.26 eV all of them do, a spread of 0.77 eV. The first polarisation lies at 28° from a and the last at 30° from a, 57° apart. In between, the strongest absorption falls back to 0.36 per μm, at 3.14 eV.", "Up to 9 eV, the mean ε₂, smoothed by 0.1 eV, has peaks of 0.22 at 2.8 eV, 3.4 at 4.5 eV, 4.8 at 6.9 eV and 4.1 at 8.5 eV.", "The mean index rises by 0.0902 from 656 to 486 nm, for an Abbe number of 13.5, which doesn't count, since the crystal absorbs at or near those wavelengths.", "Sunlight (AM1.5G) offers 7.4 mA/cm² above the band gap of 2.41 eV, of which a film 500 nm thick on a mirror, with no reflection at its front, absorbs 3.9. With only the radiative loss of a perfect absorber with that gap, a film's efficiency would be 7.6%. That is as uncertain as the absorption near the edge.", "The shift exceeds the gap that it corrects, so the strength of the absorption near the edge is uncertain. Where that absorption is strong, the index is uncertain too, even at long wavelengths. In a magnet one shift for all transitions is crude, and those within an ion's own shell, which colour many such crystals, are missing. If p, d or f levels of Np form a band edge, spin–orbit coupling mixes them, which can brighten a weak or forbidden transition, though not one that parity forbids, and can shrink the spread between polarisations. r²SCAN misplaces the f levels of Np, so the transitions from or to them are unreliable.", "The remaining notes are on the crystal's structure and ground state.", "Without a U, the gap in r²SCAN of a compound with moments on an open d shell can be several times too narrow."]}, "run_times": {"this_property": ["HSE06 single point with band energies (24 atoms, 3×3×3 k-mesh, bands at 7 k-points, spin-polarised): 14 min on 16 vCPUs (Intel Xeon).", "r²SCAN single point with independent-particle optics, 2 runs (24 atoms, 128 k-points, spin-polarised): 71 s (1 k-point for the optics, 85 empty bands) and 28 min (126 empty bands, k·p interpolation between the k-points) on 16 vCPUs (Intel Xeon).", "Together these used 11 vCPU-hours."]}}